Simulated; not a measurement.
{"formula": "Na2BaWF8", "space_group": "P-1", "property": "relaxed structure and formation energy", "method": {"name": "r²SCAN+U (U = 3 eV on W)", "program": "dft", "known_error": "On oxides and halides with a U in our tests, it missed measured formation enthalpies by 0.03 eV per atom and volumes by 1% on average. Its competing phases and elements may have used any of our builds. Put on one zero, their energies agreed within 0.13 meV per atom in nine of ten, but about one magnetic run in fifty ended in another state."}, "notes": ["A learned potential took the relaxation's first steps, and DFT finished it. No distortion of lower symmetry was looked for, except any that an order of spins or orbitals brings, so the crystal may be unstable against one.", "The values with spin–orbit coupling rest on a further run, with no atom moved and the spins started along c. All the others leave it out.", "The hull is built from a list of measured and predicted phases of these elements, in the same method. Most of those were relaxed by a learned potential and then loosely by DFT, which in a few left the potential's cell as it was.", "The energies of the metals with a U, and of O₂, F₂ and Cl₂, each have a shift that is fitted to measured formation enthalpies.", "In our tests on fluorides of Cr and Co, the method favoured the metal's higher valence by about 0.2 eV per metal atom, which bears on the energy above the hull.", "A label such as F1 counts that element's sites, in the structure's order.", "The formation energy is relative to bcc Na, bcc Ba, W's fitted energy and F₂'s fitted energy.", "Our list of phases has no other structure of this formula, so none was compared.", "Its gap is called direct or indirect in the zone of the magnetic cell, which is twice as large as the crystal's primitive cell and folds its bands.", "The formation energy isn't corrected for spin–orbit coupling.", "The gap in r²SCAN+U may be too narrow, but a U on Mo or W can also open a gap in a crystal that is really a metal.", "The magnetic orders were compared without spin–orbit coupling, which is strong on W, and can change which is lowest.", "r²SCAN+U can choose the wrong magnetic order, or give one to a crystal that really has none."], "caution": "Some of these results are doubtful; see the notes after them.", "values": {"formation_energy_eV_per_atom": -3.167, "energy_above_hull_meV_per_atom": 69, "band_gap_eV": 2.55, "gap_is_direct": false, "least_direct_gap_eV": 2.57, "density_g_per_cm3": 4.52, "volume_Å3_per_atom": 15.9, "magnetic_order": "antiferromagnetic", "kind_of_order_is_decided_in_this_method": true, "net_moment_μB_per_formula_unit": 0.0, "band_gap_with_spin_orbit_eV": 2.51, "dimensions_of_bonding": 3, "is_polar": false, "nearest_neighbours_Å": {"W–F": 1.94, "Na–F": 2.26, "Ba–F": 2.57}, "neighbours": {"Na": "6 F (5 at 2.26 to 2.33 and 1 at 2.86 Å) [1 more F at 3.29 Å]", "Ba": "8 F at 2.57 to 2.75 Å", "W": "6 F (2 at 1.94, 2 at 1.97 and 2 at 2.05 Å) [WF₆ octahedron, angles 79 to 101°]", "F1": "1 W at 2.05 Å, 2 Na at 2.29 and 2.86 Å and 1 Ba at 2.71 Å", "F2": "1 W at 1.97 Å, 1 Na at 2.33 Å and 1 Ba at 2.75 Å", "F3": "1 W at 1.94 Å and 1 Na at 2.28 Å", "F4": "2 Na at 2.26 Å (105° apart) and 2 Ba at 2.57 and 2.72 Å"}, "shortest_distances_of_other_pairs_Å": {"Na–Na": 3.59, "Na–W": 3.72, "Na–Ba": 3.85, "Ba–W": 3.89}, "lowest_mixture_of_other_formulas": [{"formula": "Na2WF6", "space_group": "P4_2/mnm", "share_of_atoms": 0.75, "formation_energy_eV_per_atom": -2.916, "structure_is_from": "OQMD"}, {"formula": "BaF2", "space_group": "Fm-3m", "share_of_atoms": 0.25, "formation_energy_eV_per_atom": -4.197, "structure_is_from": "the Materials Project"}], "energy_above_that_mixture_meV_per_atom": 69}, "structure": {"cell": {"a": 4.44, "b": 5.579, "c": 7.787, "alpha": 83.43, "beta": 85.78, "gamma": 86.17}, "sites": [["Na", "2i", 0.4519, 0.4607, 0.2322], ["Ba", "1a", 0, 0, 0], ["W", "1b", 0, 0, 0.5], ["F", "2i", 0.1096, 0.7668, 0.7124], ["F", "2i", 0.1745, 0.8011, 0.32], ["F", "2i", 0.3346, 0.2117, 0.4781], ["F", "2i", 0.4587, 0.259, 0.9957]], "relaxed_in": "r²SCAN+U (U = 3 eV on W)", "before_relaxation": {"source": "a calculated one from the Alexandria database", "space_group": "P-1", "cell": {"a": 4.536, "b": 5.652, "c": 7.895, "alpha": 85.19, "beta": 87.13, "gamma": 87.13}, "sites": [["Na", "2i", 0.4626, 0.466, 0.2336], ["Ba", "1a", 0, 0, 0], ["W", "1b", 0, 0, 0.5], ["F", "2i", 0.1222, 0.7756, 0.7102], ["F", "2i", 0.1617, 0.7945, 0.3174], ["F", "2i", 0.3382, 0.2136, 0.4787], ["F", "2i", 0.4569, 0.2593, 0.9929]]}}, "notes_on_the_results": {"notes": ["Through its 6 F, Na shares edges with 1 Na, 3 Ba and 1 W, and corners with 2 Na (Na–F–Na 119°), 1 Ba and 2 W. Through its 8 F, Ba shares edges with 6 Na, 2 Ba and 2 W, and corners with 2 Na. Through its 6 F, W shares edges with 2 Na and 2 Ba, and corners with 4 Na.", "Occupations of the d shells' natural orbitals, out of 1 for each spin, with U = 3 eV on W: W, majority 0.99, 0.97, 0.29, 0.25, 0.20 and minority 0.27, 0.24, 0.17, 0.13, 0.12.", "The electrons with a U may settle in several states, and this is the lowest that a search found in this cell."]}, "run_times": {"relaxation_and_ground_state": ["The learned potential PET-MAD, first guess at the structure, which DFT may not use (12 atoms): 17 s on 4 vCPUs (AMD EPYC).", "r²SCAN+U single point, 9 runs: from 15 s (12 atoms, 48 k-points, light settings) to 32 s (12 atoms, 64 k-points, spin-polarised, light settings) on 4 vCPUs (Intel Xeon), summing to 3.6 min.", "r²SCAN+U single point, 10 runs (spin-polarised): from 8 s (24 atoms, 32 k-points, light settings) to 58 s (24 atoms, 112 k-points) on 16 vCPUs, summing to 3.7 min.", "r²SCAN+U search for the lowest filling of the orbitals, 2 runs (spin-polarised, light settings): 33 s (24 atoms, 12 k-points) and 70 s (12 atoms, 18 k-points) on 4 vCPUs (Intel Xeon).", "r²SCAN+U relaxation (12 atoms, 48 k-points, spin-polarised, 8 steps): 19 s on 16 vCPUs (Intel Xeon).", "r²SCAN+U single point with band energies, 3 runs (24 atoms, spin-polarised): from 9 s (24 k-points, bands at 14 k-points) to 93 s (112 k-points, bands at 113 k-points) on 16 vCPUs, summing to 2.5 min.", "r²SCAN+U+SOC single point with band energies (24 atoms, 24 k-points, bands at 14 k-points): 75 s on 16 vCPUs (Intel Xeon).", "Together these used 2.4 vCPU-hours."]}}